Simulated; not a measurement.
{"series": "Ions by the loss of X from GeI2X, in the gas", "what_changes": "the ligand X", "about": "These values are gathered from the members' own records, and the series may have further members that aren't given here. A pair of members is compared in the methods that have both. The methods disagree on it if two put it in opposite orders, each by more than any stated margin, and it's otherwise too close to tell if one is within that margin. Signs are counted likewise. A percentage is null where the mean size is within the margin. Agreement between methods doesn't show that they're right.", "quantities": [{"quantity": "the threshold at 0 K of dissociative attachment, with the electron on what is lost, in eV", "methods_and_checks": ["A threshold is the least energy that an electron has to bring for the parts at rest, with no barrier or resonance calculated, and a negative one means that the step gives out energy. Single points in PySCF, in a triple-zeta basis with diffuse functions (quadruple zeta for CCSD(T)), on ωB97X-D3(BJ) structures, with a shared spin–orbit shift and, unless the value is vertical, zero-point energy. A member may never have been made. Each ion has the lowest form that any start reached. Other isomers weren't searched for, and may lie lower. Thresholds of attachment aren't checked against measurements."], "members": [{"member": "e⁻ + GeHI2 → GeI2 + H⁻ (X = H)", "ωB97M-V": 0.71, "PBE0-D3(BJ)": 0.9, "r²SCAN-D4": 0.91, "B2GP-PLYP-D3(BJ)": 0.91, "CCSD(T)": 0.78}, {"member": "e⁻ + GeMeI2 → GeI2 + CH3⁻ (X = Me)", "ωB97M-V": 1.37, "PBE0-D3(BJ)": 1.54, "r²SCAN-D4": 1.51, "B2GP-PLYP-D3(BJ)": 1.44, "CCSD(T)": 1.37}, {"member": "e⁻ + GeFI2 → GeI2 + F⁻ (X = F)", "ωB97M-V": 0.09, "PBE0-D3(BJ)": 0.18, "r²SCAN-D4": 0.31, "B2GP-PLYP-D3(BJ)": 0.07, "CCSD(T)": 0.1}, {"member": "e⁻ + GeClI2 → GeI2 + Cl⁻ (X = Cl)", "ωB97M-V": -1.38, "PBE0-D3(BJ)": -1.22, "r²SCAN-D4": -1.19, "B2GP-PLYP-D3(BJ)": -1.32, "CCSD(T)": -1.36}, {"member": "e⁻ + GeBrI2 → GeI2 + Br⁻ (X = Br)", "ωB97M-V": -1.66, "PBE0-D3(BJ)": -1.48, "r²SCAN-D4": -1.46, "B2GP-PLYP-D3(BJ)": -1.56, "CCSD(T)": -1.66}, {"member": "e⁻ + GeI3 → GeI2 + I⁻ (X = I)", "ωB97M-V": -1.97, "PBE0-D3(BJ)": -1.76, "r²SCAN-D4": -1.77, "B2GP-PLYP-D3(BJ)": -1.8, "CCSD(T)": -1.95}], "agreement": {"margin": 0.05, "all methods": {"on_each_member's_sign": {"agree": 6, "disagree": 0}, "on_each_pair's_order": {"agree": 15, "disagree": 0}}, "PBE0-D3(BJ) against ωB97M-V": {"on_each_member's_sign": {"agree": 6, "disagree": 0}, "on_each_pair's_order": {"agree": 15, "disagree": 0}, "mean_difference": 0.167, "mean_absolute_difference_as_percent_of_the_mean_size": 13.9, "mean_absolute_difference_in_changes_between_members_as_percent_of_their_mean_size": 2.8}, "r²SCAN-D4 against ωB97M-V": {"on_each_member's_sign": {"agree": 6, "disagree": 0}, "on_each_pair's_order": {"agree": 15, "disagree": 0}, "mean_difference": 0.192, "mean_absolute_difference_as_percent_of_the_mean_size": 16.0, "mean_absolute_difference_in_changes_between_members_as_percent_of_their_mean_size": 1.7}, "B2GP-PLYP-D3(BJ) against ωB97M-V": {"on_each_member's_sign": {"agree": 6, "disagree": 0}, "on_each_pair's_order": {"agree": 15, "disagree": 0}, "mean_difference": 0.0967, "mean_absolute_difference_as_percent_of_the_mean_size": 8.6, "mean_absolute_difference_in_changes_between_members_as_percent_of_their_mean_size": 5.8}, "CCSD(T) against ωB97M-V": {"on_each_member's_sign": {"agree": 6, "disagree": 0}, "on_each_pair's_order": {"agree": 15, "disagree": 0}, "mean_difference": 0.02, "mean_absolute_difference_as_percent_of_the_mean_size": 1.7, "mean_absolute_difference_in_changes_between_members_as_percent_of_their_mean_size": 1.7}}}, {"quantity": "the threshold at 0 K of dissociative ionisation, in eV", "methods_and_checks": ["A threshold is the least energy that an electron has to bring for the parts at rest, with no barrier or resonance calculated, and a negative one means that the step gives out energy. Single points in PySCF, in a triple-zeta basis with diffuse functions (quadruple zeta for CCSD(T)), on ωB97X-D3(BJ) structures, with a shared spin–orbit shift and, unless the value is vertical, zero-point energy. A member may never have been made. Each ion has the lowest form that any start reached. Other isomers weren't searched for, and may lie lower. The check that follows covers only the members that are marked as within it. On 16 measured thresholds of dissociative ionisation (of halomethanes, three hydrides and three carbonyls), ωB97M-V is off by a mean of 0.25 eV (2.1%), which passes the limit of 3% that was set beforehand, as do its trends."], "members": [{"member": "e⁻ + GeHI2 → GeI2⁺ (rearranged) + H + 2 e⁻ (X = H)", "note": "GeI2⁺ has 1 new I–I contact at a bonding distance (3.13 Å). So this value isn't comparable with an intact ion's.", "ωB97M-V": 10.38, "PBE0-D3(BJ)": 10.3, "r²SCAN-D4": 10.42, "B2GP-PLYP-D3(BJ)": 10.26, "CCSD(T)": 10.43}, {"member": "e⁻ + GeMeI2 → GeI2⁺ (rearranged) + CH3 + 2 e⁻ (X = Me)", "note": "GeI2⁺ has 1 new I–I contact at a bonding distance (3.13 Å). So this value isn't comparable with an intact ion's.", "ωB97M-V": 10.33, "PBE0-D3(BJ)": 10.28, "r²SCAN-D4": 10.21, "B2GP-PLYP-D3(BJ)": 10.24, "CCSD(T)": 10.35}, {"member": "e⁻ + GeFI2 → GeI2⁺ (rearranged) + F + 2 e⁻ (X = F)", "note": "GeI2⁺ has 1 new I–I contact at a bonding distance (3.13 Å). So this value isn't comparable with an intact ion's.", "ωB97M-V": 12.34, "PBE0-D3(BJ)": 12.22, "r²SCAN-D4": 12.44, "B2GP-PLYP-D3(BJ)": 12.26, "CCSD(T)": 12.38}, {"member": "e⁻ + GeClI2 → GeI2⁺ (rearranged) + Cl + 2 e⁻ (X = Cl)", "note": "GeI2⁺ has 1 new I–I contact at a bonding distance (3.13 Å). So this value isn't comparable with an intact ion's.", "ωB97M-V": 11.11, "PBE0-D3(BJ)": 11.11, "r²SCAN-D4": 11.22, "B2GP-PLYP-D3(BJ)": 11.03, "CCSD(T)": 11.09}, {"member": "e⁻ + GeBrI2 → GeI2⁺ (rearranged) + Br + 2 e⁻ (X = Br)", "note": "GeI2⁺ has 1 new I–I contact at a bonding distance (3.13 Å). So this value isn't comparable with an intact ion's.", "ωB97M-V": 10.48, "PBE0-D3(BJ)": 10.6, "r²SCAN-D4": 10.71, "B2GP-PLYP-D3(BJ)": 10.52, "CCSD(T)": 10.53}, {"member": "e⁻ + GeI3 → GeI2⁺ (rearranged) + I + 2 e⁻ (X = I)", "note": "GeI2⁺ has 1 new I–I contact at a bonding distance (3.13 Å). So this value isn't comparable with an intact ion's.", "ωB97M-V": 9.86, "PBE0-D3(BJ)": 10.03, "r²SCAN-D4": 10.07, "B2GP-PLYP-D3(BJ)": 9.96, "CCSD(T)": 9.92}], "agreement": {"margin": 0.05, "all methods": {"on_each_member's_sign": {"agree": 6, "disagree": 0}, "on_each_pair's_order": {"agree": 14, "disagree": 0, "too_close_to_tell": 1}}, "PBE0-D3(BJ) against ωB97M-V": {"on_each_member's_sign": {"agree": 6, "disagree": 0}, "on_each_pair's_order": {"agree": 14, "disagree": 0, "too_close_to_tell": 1}, "mean_difference": 0.00667, "mean_absolute_difference_as_percent_of_the_mean_size": 0.8, "mean_absolute_difference_in_changes_between_members_as_percent_of_their_mean_size": 14.2}, "r²SCAN-D4 against ωB97M-V": {"on_each_member's_sign": {"agree": 6, "disagree": 0}, "on_each_pair's_order": {"agree": 14, "disagree": 0, "too_close_to_tell": 1}, "mean_difference": 0.095, "mean_absolute_difference_as_percent_of_the_mean_size": 1.3, "mean_absolute_difference_in_changes_between_members_as_percent_of_their_mean_size": 15.3}, "B2GP-PLYP-D3(BJ) against ωB97M-V": {"on_each_member's_sign": {"agree": 6, "disagree": 0}, "on_each_pair's_order": {"agree": 14, "disagree": 0, "too_close_to_tell": 1}, "mean_difference": -0.0383, "mean_absolute_difference_as_percent_of_the_mean_size": 0.8, "mean_absolute_difference_in_changes_between_members_as_percent_of_their_mean_size": 10.0}, "CCSD(T) against ωB97M-V": {"on_each_member's_sign": {"agree": 6, "disagree": 0}, "on_each_pair's_order": {"agree": 14, "disagree": 0, "too_close_to_tell": 1}, "mean_difference": 0.0333, "mean_absolute_difference_as_percent_of_the_mean_size": 0.4, "mean_absolute_difference_in_changes_between_members_as_percent_of_their_mean_size": 3.4}}}, {"quantity": "the threshold at 0 K of dissociative attachment, with the electron on what remains, in eV", "methods_and_checks": ["A threshold is the least energy that an electron has to bring for the parts at rest, with no barrier or resonance calculated, and a negative one means that the step gives out energy. Single points in PySCF, in a triple-zeta basis with diffuse functions (quadruple zeta for CCSD(T)), on ωB97X-D3(BJ) structures, with a shared spin–orbit shift and, unless the value is vertical, zero-point energy. A member may never have been made. Each ion has the lowest form that any start reached. Other isomers weren't searched for, and may lie lower. Thresholds of attachment aren't checked against measurements."], "members": [{"member": "e⁻ + GeHI2 → GeI2⁻ + H (X = H)", "ωB97M-V": -0.43, "PBE0-D3(BJ)": -0.42, "r²SCAN-D4": -0.35, "B2GP-PLYP-D3(BJ)": -0.41, "CCSD(T)": -0.39}, {"member": "e⁻ + GeMeI2 → GeI2⁻ + CH3 (X = Me)", "ωB97M-V": -0.48, "PBE0-D3(BJ)": -0.43, "r²SCAN-D4": -0.56, "B2GP-PLYP-D3(BJ)": -0.43, "CCSD(T)": -0.48}, {"member": "e⁻ + GeFI2 → GeI2⁻ + F (X = F)", "ωB97M-V": 1.53, "PBE0-D3(BJ)": 1.5, "r²SCAN-D4": 1.66, "B2GP-PLYP-D3(BJ)": 1.59, "CCSD(T)": 1.55}, {"member": "e⁻ + GeClI2 → GeI2⁻ + Cl (X = Cl)", "ωB97M-V": 0.3, "PBE0-D3(BJ)": 0.4, "r²SCAN-D4": 0.44, "B2GP-PLYP-D3(BJ)": 0.36, "CCSD(T)": 0.27}, {"member": "e⁻ + GeBrI2 → GeI2⁻ + Br (X = Br)", "ωB97M-V": -0.33, "PBE0-D3(BJ)": -0.11, "r²SCAN-D4": -0.07, "B2GP-PLYP-D3(BJ)": -0.15, "CCSD(T)": -0.29}, {"member": "e⁻ + GeI3 → GeI2⁻ + I (X = I)", "ωB97M-V": -0.95, "PBE0-D3(BJ)": -0.69, "r²SCAN-D4": -0.7, "B2GP-PLYP-D3(BJ)": -0.71, "CCSD(T)": -0.91}], "agreement": {"margin": 0.05, "all methods": {"on_each_member's_sign": {"agree": 6, "disagree": 0}, "on_each_pair's_order": {"agree": 14, "disagree": 0, "too_close_to_tell": 1}}, "PBE0-D3(BJ) against ωB97M-V": {"on_each_member's_sign": {"agree": 6, "disagree": 0}, "on_each_pair's_order": {"agree": 14, "disagree": 0, "too_close_to_tell": 1}, "mean_difference": 0.102, "mean_absolute_difference_as_percent_of_the_mean_size": 16.7, "mean_absolute_difference_in_changes_between_members_as_percent_of_their_mean_size": 14.4}, "r²SCAN-D4 against ωB97M-V": {"on_each_member's_sign": {"agree": 6, "disagree": 0}, "on_each_pair's_order": {"agree": 14, "disagree": 0, "too_close_to_tell": 1}, "mean_difference": 0.13, "mean_absolute_difference_as_percent_of_the_mean_size": 23.4, "mean_absolute_difference_in_changes_between_members_as_percent_of_their_mean_size": 15.0}, "B2GP-PLYP-D3(BJ) against ωB97M-V": {"on_each_member's_sign": {"agree": 6, "disagree": 0}, "on_each_pair's_order": {"agree": 14, "disagree": 0, "too_close_to_tell": 1}, "mean_difference": 0.102, "mean_absolute_difference_as_percent_of_the_mean_size": 15.2, "mean_absolute_difference_in_changes_between_members_as_percent_of_their_mean_size": 10.0}, "CCSD(T) against ωB97M-V": {"on_each_member's_sign": {"agree": 6, "disagree": 0}, "on_each_pair's_order": {"agree": 14, "disagree": 0, "too_close_to_tell": 1}, "mean_difference": 0.0183, "mean_absolute_difference_as_percent_of_the_mean_size": 4.2, "mean_absolute_difference_in_changes_between_members_as_percent_of_their_mean_size": 3.3}}}]}